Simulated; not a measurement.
{"formula": "CrN", "space_group": "Pmmn", "property": "the elastic constants, and the bulk, shear and Young's moduli", "method": {"name": "small strains, starting from the crystal as relaxed in PBEsol", "program": "our DFT code", "run_in": "PBEsol", "as_run": ["Our DFT code strained the relaxed crystal, in PBEsol."], "by_quantity": ["elastic constant C₁₁, elastic constant C₁₂, elastic constant C₁₃, elastic constant C₃₃, elastic constant C₄₄, elastic constant C₆₆: PBEsol; in the listed cell's axes, as a mean over any domains of the calculated Pmmn structure"], "in_general": "The cell is strained slightly along each independent direction, its atoms are relaxed, and the elastic constants are read from the stresses, in the ground state's own method and magnetic order. The moduli are Hill's means for a dense polycrystal at 0 K. They say how a perfect crystal gives at first, and nothing of when it yields or breaks. Our DFT code, VASP or ABINIT gives the forces and stresses, and our own scripts fit the constants to them. Outside our DFT code they also relax the atoms, and they correct VASP's stress for its cutoff."}, "notes": ["Our DFT code strained the relaxed crystal, in PBEsol."], "structure": {"origin_choice": 2, "cell": {"a": 2.965, "b": 4.014, "c": 2.811}, "sites": [["Cr", "2a", 0.25, 0.25, 0.1986], ["N", "2b", 0.25, 0.75, 0.289]], "relaxed_in": "PBEsol", "starting_structure": "a measured one from the Crystallography Open Database"}, "values": {"bulk_modulus_in_GPa": 278, "shear_modulus_in_GPa": 152, "Young's_modulus_in_GPa": 387}, "notes_on_the_results": {"notes": ["Elastic constants in GPa (atoms relaxed under strains of about 2%, x along a and y in the plane of a and b): C₁₁ = 571, C₁₂ = 114, C₁₃ = 227, C₂₂ = 555, C₂₃ = 119, C₃₃ = 466, C₄₄ = 84.8, C₅₅ = 244, C₆₆ = 118.", "A polycrystal, by Hill's mean: bulk modulus 278 GPa, shear modulus 152 GPa, Young's modulus 387 GPa, Poisson's ratio 0.27."]}, "run_times": {"this_calculation": ["Our DFT code, PBEsol relaxation in a fixed cell for the elastic constants, 7 runs (8 atoms, 4,692 k-points, spin-polarised): from 79 s (4 steps) to 3.9 min (5 steps) on 16 vCPUs (AMD EPYC), summing to 18 min."]}}